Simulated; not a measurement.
{"formula": "Cs4K2CuSi2O8", "space_group": "P4_2/mnm", "property": "magnetic ground state among collinear orders", "method": {"name": "r²SCAN+U (U = 3 eV on Cu)", "program": "dft", "known_error": "It can choose the wrong order, or give one to a crystal that really has none, and on three antiferromagnets of divalent Cu in our tests, r²SCAN with a U made the strongest coupling 1.3 to 1.9 times the measured one. Its competing phases and elements may have used one too. Put on one zero, their energies agreed within 0.13 meV per atom in nine of ten, but about one magnetic run in fifty ended in another state."}, "notes": ["The moments are spins alone, and a site's is that within a sphere whose radius is about 0.4 of its atom's shortest bond.", "A label such as O2 counts that element's sites, in the structure's order.", "In our tests on ten oxides and oxychlorides of divalent Cu, the gap in r²SCAN with a U missed measured ones by 0.4 eV on average, and was from 1.0 too narrow to 0.4 too wide."], "caution": "Some of these results are doubtful; see the notes after them.", "values": {"magnetic_order": "ferromagnetic", "kind_of_order_is_decided_in_this_method": false, "net_moment_μB_per_formula_unit": 1.0, "magnetisation_T": 0.035, "site_moments_μB": {"Cu": 0.62, "O2": 0.08}, "list_of_orders": [{"order": "spins opposed in all of the Cu–Cu pairs at 6.11 Å and half at 8.01 Å", "energy_meV_per_magnetic_atom": -0.2}, {"order": "parallel spins", "energy_meV_per_magnetic_atom": 0}, {"order": "spins opposed in none of the Cu–Cu pairs at 6.11 Å and all at 8.01 Å", "energy_meV_per_magnetic_atom": 0.0}, {"order": "spins opposed in none of the Cu–Cu pairs at 6.11 Å and half at 8.01 Å", "energy_meV_per_magnetic_atom": 0.0}]}, "structure": {"cell": {"a": 10.468, "c": 6.106}, "sites": [["Cs", "8i", 0.1383, 0.6141, 0], ["K", "4f", 0.3973, 0.3973, 0], ["Cu", "2a", 0, 0, 0], ["Si", "4f", 0.1757, 0.1757, 0], ["O", "8i", 0.1478, 0.3286, 0], ["O", "8j", 0.1018, 0.1018, 0.2073]], "relaxed_in": "r²SCAN+U (U = 3 eV on Cu)", "starting_structure": "a measured one from the Crystallography Open Database"}, "ground_state": {"method": "r²SCAN+U", "program": "dft", "energy_above_hull_meV_per_atom": 0}, "notes_on_the_results": {"notes": ["By their coarse meshes of k-points, the list's energies can be several meV off.", "The lowest orders that were compared lie within 1 meV per magnetic atom of each other, so in this method the crystal would order only below about 10 K, if at all, unless other pairs of spins couple more strongly.", "The magnetic order is undecided, since the lowest states are too close to rank with confidence. One of them has opposed spins and no net moment, and the values are for another.", "No state is clearly lower than this one, of those found from five collinear starts. The list's distances and energies, per Cu, are from rougher runs with fewer k-points, on the structure relaxed from parallel spins. With the full k-points, and relaxed only where that promised a gain, the best other state lies 0.2 meV per Cu lower. That is so slight that parallel spins are shown by convention. The gap depends on the order: in r²SCAN+U and on the same k-points, another state, with opposed spins and no net moment, has a gap that is 0.06 eV wider. The list leaves out the state without moments, which lies at +580.", "The electrons with a U may settle in several states, and this is the lowest that a search found in this cell."]}}